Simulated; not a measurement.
{"formula": "V4Ga3", "space_group": "I4/mmm", "property": "relaxed structure and formation energy", "method": {"name": "r²SCAN", "program": "dft", "known_error": "On magnetic metals in our tests, it missed measured formation enthalpies by 0.08 eV per atom and volumes by 2% on average. Its competing phases and elements may have used any of our builds. Put on one zero, their energies agreed within 0.13 meV per atom in nine of ten, but about one magnetic run in fifty ended in another state."}, "notes": ["A learned potential took the relaxation's first steps, and DFT finished it. No distortion of lower symmetry was looked for, except any that an order of spins or orbitals brings, so the crystal may be unstable against one.", "The hull is built from a list of measured and predicted phases of these elements, in the same method. Most of those were relaxed by a learned potential and then loosely by DFT, which in a few left the potential's cell as it was.", "In our tests the cohesive energies of 22 transition metals missed by 0.4 eV per atom on average, and a compound carries its elements' errors in proportion.", "The states at the Fermi level are averaged over about 0.1 eV.", "A label such as V1 counts that element's sites, in the structure's order.", "The formation energy is relative to bcc V and α-Ga.", "Our list of phases has no other structure of this formula, so none was compared.", "r²SCAN can give a metal moments that are too large, or that the real one lacks, and can choose the wrong order.", "r²SCAN's large moments on V made several metals' volumes over 5% too large in our tests."], "structure": {"cell": {"a": 3.241, "c": 19.275}, "sites": [["V", "4e", 0, 0, 0.1396], ["V", "4e", 0, 0, 0.425], ["Ga", "2a", 0, 0, 0], ["Ga", "4e", 0, 0, 0.2876]], "relaxed_in": "r²SCAN", "before_relaxation": {"source": "a calculated one from the Alexandria database", "space_group": "I4/mmm", "cell": {"a": 3.192, "c": 19.667}, "sites": [["V", "4e", 0, 0, 0.1356], ["V", "4e", 0, 0, 0.4216], ["Ga", "2a", 0, 0, 0], ["Ga", "4e", 0, 0, 0.288]]}}, "values": {"formation_energy_eV_per_atom": -0.22, "energy_above_hull_meV_per_atom": 75, "cohesive_energy_eV_per_atom": 4.11, "band_gap_eV": 0.0, "states_at_fermi_level_per_eV_per_atom": 0.76, "unenhanced_sommerfeld_coefficient_mJ_per_K2_per_mol_of_atoms": 1.78, "density_g_per_cm3": 6.77, "volume_Å3_per_atom": 14.47, "magnetic_order": "antiferromagnetic", "kind_of_order_is_decided_in_this_method": true, "net_moment_μB_per_formula_unit": 0.0, "dimensions_of_bonding": 3, "is_polar": false, "nearest_neighbours_Å": {"V–V": 2.61, "V–Ga": 2.65}, "neighbours": {"V1": "8 V (4 at 2.61 and 4 at 3.24 Å) and 6 Ga (5 at 2.69 and 1 at 2.85 Å)", "V2": "9 V (4 at 2.61, 1 at 2.89 and 4 at 3.24 Å) and 5 Ga (1 at 2.65 and 4 at 2.71 Å)", "Ga1": "10 V (2 at 2.69 and 8 at 2.71 Å)", "Ga2": "6 V (1 at 2.65, 4 at 2.69 and 1 at 2.85 Å) and 4 Ga at 2.71 Å"}, "lowest_mixture_of_other_formulas": [{"formula": "VGa", "space_group": "P4/mmm", "share_of_atoms": 0.714, "formation_energy_eV_per_atom": -0.301, "structure_is_by_analogy": true}, {"formula": "V3Ga", "space_group": "Fm-3m", "share_of_atoms": 0.286, "formation_energy_eV_per_atom": -0.278, "structure_is_from": "our own calculations"}], "energy_above_that_mixture_meV_per_atom": 75}, "notes_on_the_results": {"notes": ["The relaxed crystal is itself among the listed phases, one from Alexandria."]}, "run_times": {"relaxation_and_ground_state": ["The learned potential PET-OMat, first guess at the structure, which DFT may not use (7 atoms): 11 s on 4 vCPUs (Intel Xeon).", "r²SCAN single point, 3 runs (7 atoms, spin-polarised): from 19 s (100 k-points) to 42 s (576 k-points, light settings) on 4 vCPUs (AMD EPYC), summing to 95 s.", "r²SCAN relaxation (7 atoms, 400 k-points, 8 steps): 16 s on 4 vCPUs (AMD EPYC).", "r²SCAN relaxation, 2 runs (spin-polarised): 9 s (7 atoms, 400 k-points, 6 steps) and 15 s (14 atoms, 196 k-points, 7 steps) on 16 vCPUs (AMD EPYC).", "r²SCAN single point, 18 runs: from 6 s (7 atoms, 576 k-points, light settings) to 29 s (7 atoms, 576 k-points, spin-polarised, light settings) on 4 vCPUs, summing to 5.1 min.", "r²SCAN single point, 10 runs (14 atoms, spin-polarised): from 11 s to 15 s (both of those: 288 k-points, light settings) on 16 vCPUs (AMD EPYC), summing to 2.1 min.", "r²SCAN single point with band energies (14 atoms, 484 k-points, bands at 126 k-points, spin-polarised): 23 s on 16 vCPUs (AMD EPYC).", "Together these used 75 vCPU-minutes."]}}